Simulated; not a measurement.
{"formula": "KY(SO4)2", "space_group": "P-3", "property": "spin–orbit splittings at the band edges", "method": {"name": "r²SCAN with spin–orbit coupling", "program": "dft", "known_error": "In our tests on 11 semiconductors with no atom heavier than tellurium, r²SCAN's split-off energies were typically 5% under the measured ones (in Carrier and Wei, arXiv:cond-mat/0403409), while its gaps are usually too narrow, and its spin splittings have had only one test against measurement (Sakano et al., arXiv:1205.3005)."}, "notes": ["The bands, and so the gap, were made self-consistent with spin–orbit coupling, with no atom moved.", "The crystal has an inversion, which with time reversal keeps every level twofold, so no band's spins are split.", "The remaining notes are on the crystal's structure and ground state.", "The gap in r²SCAN is typically 20 to 30% too narrow, by our tests."], "caution": "The crystal's structure or ground state is in some doubt; see the notes after the results.", "structure": {"cell": {"a": 5.205, "c": 7.959}, "sites": [["K", "1a", 0, 0, 0], ["Y", "1b", 0, 0, 0.5], ["S", "2d", "1/3", "2/3", 0.2576], ["O", "2d", "1/3", "2/3", 0.0761], ["O", "6g", 0.1013, 0.3744, 0.3246]], "relaxed_in": "r²SCAN", "starting_structure": "a calculated one from the Alexandria database"}, "values": {"r²SCAN_gap_without_the_coupling_eV": 6.43, "r²SCAN_gap_with_the_coupling_eV": 6.41, "valence_top_at": "Γ", "conduction_bottom_at": "Γ", "valence_spin_splitting_meV": 0, "valence_spin_splitting_coefficient_α_eV_Å": 0, "conduction_spin_splitting_meV": 0, "conduction_spin_splitting_coefficient_α_eV_Å": 0}, "ground_state": {"method": "r²SCAN", "program": "dft", "energy_above_hull_meV_per_atom": 26, "magnetic_order": "none"}, "notes_on_the_results": {"notes": ["Without the coupling, neither edge is a threefold level that lies clear of the other bands, so no split-off energy is given.", "The remaining notes are on the crystal's structure and ground state.", "The crystal lies 26 meV per atom above another structure of this formula, one built by analogy with a form of KNdS₂O₈, in space group P-1."]}, "run_times": {"this_property": ["r²SCAN+SOC single point with band energies (12 atoms, 48 k-points, with a search for the band edges over many further k-points): 16 s on 16 vCPUs (Intel Xeon)."]}}